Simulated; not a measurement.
{"formula": "Mn2FeAl", "space_group": "P4mm", "property": "magnetic moments under pressure", "method": {"name": "r²SCAN, from cells of slightly less and more volume with the shape and atoms relaxed, at 0 K", "program": "dft", "known_error": "In our tests of r²SCAN on three strongly magnetic metals, the net moment's fall with pressure was within 12% of the measured one in two of them, but three times too small in YFe₂, and in 29 crystals whose d ln m/d ln V was 1 or more, another meta-GGA found no magnetic order in half, and typically differed by a factor of two in the rest."}, "notes": ["r²SCAN can give V, Cr or Mn moments that are too large, or that the real metal lacks, and may then make it far too soft. In one test, on ten metals in which a third or more of the atoms were of those elements and had at least 1 μB, three bulk moduli were 24 to 43% below the measured ones, and the rest within 18%.", "The remaining notes are on the crystal's structure and ground state.", "r²SCAN puts the magnetic metals Cr, Fe and Co too low in energy beside many of their compounds, so one that has been made can seem unstable, most of all where that element is among its competing phases.", "r²SCAN can give a metal moments that are too large, or that the real one lacks, and can choose the wrong order.", "r²SCAN's large moments on Mn made several metals' volumes over 5% too large in our tests."], "values": {"log_moment_slope_with_log_volume": 0.85, "hydrostatic_bulk_modulus_GPa": 99.8}, "structure": {"cell": {"a": 2.711, "c": 7.301}, "sites": [["Mn", "1a", 0, 0, 0], ["Mn", "1b", 0.5, 0.5, 0.2546], ["Fe", "1a", 0, 0, 0.5091], ["Al", "1b", 0.5, 0.5, 0.7524]], "relaxed_in": "r²SCAN", "starting_structure": "a calculated one from the Alexandria database"}, "ground_state": {"method": "r²SCAN", "program": "dft", "energy_above_hull_meV_per_atom": 76, "magnetic_order": "ferrimagnetic"}, "notes_on_the_results": {"notes": ["With 2% less and more volume (steps of 0.02 in ln V), and the shape and atoms relaxed, in the same magnetic order, the pressure changes by +2.10 and −1.89 GPa, which is a bulk modulus of 99.8 GPa. Each 1% of volume changes a by 0.32% and c by 0.35%.", "The integral of the spin density's size, which is 2.54 μB per atom, changes by −1.71% when squeezed and by +1.69% when stretched, so d ln m/d ln V is 0.85. The net moment changes by −0.016 and +0.018 μB per formula unit.", "The remaining notes are on the crystal's structure and ground state.", "Another structure of this formula, one built by analogy with a form of Co₂FeAl, in space group Fm-3m, lies 18 meV per atom below the crystal."]}, "run_times": {"this_property": ["r²SCAN relaxation in a fixed cell, 7 runs (4 atoms, 3,888 k-points, spin-polarised): from 24 s (1 step) to 61 s (4 steps) on 16 vCPUs (Intel Xeon), summing to 4.1 min."]}}